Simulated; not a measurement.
{"formula": "MgVFe4", "space_group": "F-43m", "property": "plasma frequency and Fermi velocity", "method": {"name": "r²SCAN", "program": "The DFT code and BoltzTraP2 26.3.1", "known_error": "In our tests on 28 metals, its plasma frequencies missed the measured ones by 13% in the median and were mostly too high, most of all in the magnets Fe and FeSn, at 1.7 and 2.6 times the measured."}, "notes": ["BoltzTraP2 interpolated the bands from 104 irreducible k-points. The sums over the Fermi surface are at 300 K, without spin–orbit coupling. The plasma frequency is Drude's, unscreened. All electrons are taken to have one mean free path λ, which isn't calculated. Correlations that make electrons heavier are left out.", "These are the figures of the magnetic order that is given, and can change much with that order.", "The remaining notes are on the crystal's structure and ground state.", "r²SCAN puts the magnetic metals Cr, Fe and Co too low in energy beside many of their compounds, so one that has been made can seem unstable, most of all where that element is among its competing phases.", "r²SCAN can give a metal moments that are too large, or that the real one lacks, and can choose the wrong order."], "values": {"plasma_frequency_eV": 3.92, "rms_fermi_velocity_1e5_m_per_s": 5.0, "resistivity_times_mean_free_path_1e-16_ohm_m2": 17.6, "spin_polarisation_of_current_percent": 63}, "structure": {"cell": {"a": 6.852}, "sites": [["Mg", "4a", 0, 0, 0], ["V", "4c", 0.25, 0.25, 0.25], ["Fe", "16e", 0.6258, 0.6258, 0.6258]], "relaxed_in": "r²SCAN", "starting_structure": "a calculated one from the Alexandria database"}, "ground_state": {"method": "r²SCAN", "program": "dft", "energy_above_hull_meV_per_atom": 116, "magnetic_order": "ferrimagnetic"}, "notes_on_the_results": {"notes": ["The mean plasma frequency is 3.54 eV for the majority spin and 1.70 eV for the minority spin, which add in squares. In these sums the two spins have 0.16 and 0.16 states per eV and atom, with root-mean-square velocities of 6.40 and 3.05 × 10⁵ m/s. With one relaxation time, the current's spin polarisation is 63%, in favour of the majority spin."]}, "run_times": {"this_property": ["r²SCAN single point with band energies, 2 runs (6 atoms, 10×10×10 k-mesh, spin-polarised): 11 s (bands at 45 k-points) and 15 s (bands at 104 k-points) on 4 vCPUs (AMD EPYC).", "r²SCAN single point with band energies (6 atoms, 10×10×10 k-mesh, bands at 320 k-points, spin-polarised): 15 s on 16 vCPUs (AMD EPYC).", "BoltzTraP2, band interpolation and Boltzmann transport, 2 runs (6 atoms, 10 bands): 9 s (45 irreducible k-points) and 10 s (104 irreducible k-points) on 4 vCPUs (AMD EPYC).", "Together these used 7.0 vCPU-minutes."]}}